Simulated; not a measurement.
{"formula": "Sc4Ru2Sn5", "space_group": "P2/m", "property": "electric field gradients and quadrupole couplings", "method": {"name": "r²SCAN", "program": "dft", "known_error": "In our tests on 74 crystals, 83 quadrupole couplings of various elements lay typically 10% from the measured ones, and within 25% four times in five, though small ones can be far off."}, "notes": ["The gradients are for atoms at rest. Vzz is the tensor's principal value of largest size. A coupling is the size of eQVzz/h, for the isotope's tabulated quadrupole moment Q (Stone, IAEA, INDC(NDS)-0833, 2021). A site's number counts its element's sites in the structure's order.", "Spin–orbit coupling is left out, which can move the gradients at and beside Sn. In our tests it moved some heavy elements' by next to nothing, and Bi's in Bi₂Se₃ by over half."], "caution": "Some of these results are doubtful; see the notes after them.", "structure": {"cell": {"a": 7.601, "b": 3.297, "c": 9.369, "beta": 92.45}, "sites": [["Sc", "2m", 0.2978, 0, 0.5684], ["Sc", "2m", 0.2992, 0, 0.1505], ["Ru", "2n", 0.4138, 0.5, 0.3569], ["Sn", "1b", 0, 0.5, 0], ["Sn", "2n", 0.047, 0.5, 0.3385], ["Sn", "2n", 0.3615, 0.5, 0.8624]], "relaxed_in": "r²SCAN", "starting_structure": "a calculated one from the Alexandria database"}, "values": {"sites": {"Sc1": {"Vzz_1e21_V_per_m2": -1.86, "asymmetry": 0.72, "Vzz_axis": "along b", "isotope": "45Sc", "quadrupole_coupling_size_MHz": 9.87, "highest_NQR_line_MHz": 2.0}, "Sc2": {"Vzz_1e21_V_per_m2": 3.16, "asymmetry": 0.16, "Vzz_axis": "at 88° to its shortest bond (to Ru)", "isotope": "45Sc", "quadrupole_coupling_size_MHz": 16.8, "highest_NQR_line_MHz": 3.6}, "Ru": {"Vzz_1e21_V_per_m2": 6.7, "asymmetry": 0.28, "isotope": "101Ru", "quadrupole_coupling_size_MHz": 74.5, "highest_NQR_line_MHz": 22.0}, "Sn1": {"Vzz_1e21_V_per_m2": -17.3, "asymmetry": 0.91}, "Sn2": {"Vzz_1e21_V_per_m2": -20.6, "asymmetry": 0.23}, "Sn3": {"Vzz_1e21_V_per_m2": -17.1, "asymmetry": 0.19}}}, "ground_state": {"method": "r²SCAN", "program": "dft", "energy_above_hull_meV_per_atom": 85, "magnetic_order": "none"}, "notes_on_the_results": {"notes": ["At Ru, Sn1, Sn2 and Sn3, a coarser mesh of k-points may change the gradient by up to a quarter, or by 0.04 × 10²¹ V/m² where it is small.", "Where the asymmetry is near 1, Vzz's sign and axis say little."]}, "run_times": {"this_property": ["r²SCAN single point with electric field gradients, 2 runs (11 atoms): 13 s (360 k-points) and 24 s (780 k-points) on 16 vCPUs (AMD EPYC)."]}}